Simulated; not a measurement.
{"series": "Ions by the loss of F from OsFₙ, in the gas", "what_changes": "the number of F ligands, n", "about": "These values are gathered from the members' own records, and the series may have further members that aren't given here. A pair of members is compared in the methods that have both. The methods disagree on it if two put it in opposite orders, each by more than any stated margin, and it's otherwise too close to tell if one is within that margin. Signs are counted likewise. A percentage is null where the mean size is within the margin. Agreement between methods doesn't show that they're right.", "quantities": [{"quantity": "the threshold at 0 K of dissociative attachment, with the electron on what is lost, in eV", "methods_and_checks": ["A threshold is the least energy that an electron has to bring for the parts at rest, with no barrier or resonance calculated, and a negative one means that the step gives out energy. Single points in PySCF, in a triple-zeta basis with diffuse functions (quadruple zeta for CCSD(T)), on ωB97X-D3(BJ) structures, with a shared spin–orbit shift and, unless the value is vertical, zero-point energy. A member may never have been made. Each ion has the lowest form that any start reached. Other isomers weren't searched for, and may lie lower. Thresholds of attachment aren't checked against measurements."], "members": [{"member": "e⁻ + OsF → Os + F⁻", "note": "The spin–orbit shift, which is only rough for a transition metal's ions, is 0.35 eV for this value.", "ωB97M-V": 1.03, "PBE0-D3(BJ)": 1.22, "r²SCAN-D4": 1.53, "B2GP-PLYP-D3(BJ)": 0.97, "CCSD(T)": 0.9}, {"member": "e⁻ + OsF2 → OsF + F⁻", "note": "The spin–orbit shift, which is only rough for a transition metal's ions, is 0.38 eV for this value.", "ωB97M-V": 1.83, "PBE0-D3(BJ)": 2.01, "r²SCAN-D4": 1.97, "B2GP-PLYP-D3(BJ)": 1.81, "CCSD(T)": 1.83}, {"member": "e⁻ + OsF3 → OsF2 + F⁻", "ωB97M-V": 0.46, "PBE0-D3(BJ)": 0.51, "r²SCAN-D4": 0.85, "B2GP-PLYP-D3(BJ)": 0.38, "CCSD(T)": 0.35}, {"member": "e⁻ + OsF4 → OsF3 + F⁻", "note": "The methods disagree on the spin of OsF4: the triplet is lower in r²SCAN-D4, by up to 0.07 eV. The relaxed OsF4 is taken as the quintet in every method.", "ωB97M-V": 0.86, "PBE0-D3(BJ)": 1.08, "r²SCAN-D4": 1.19, "B2GP-PLYP-D3(BJ)": 0.89, "CCSD(T)": 0.97}, {"member": "e⁻ + OsF5 → OsF4 + F⁻", "note": "The methods disagree on the spin of OsF4: the triplet is lower in r²SCAN-D4, by up to 0.07 eV. The relaxed OsF4 is taken as the quintet in every method.", "ωB97M-V": -0.23, "PBE0-D3(BJ)": -0.11, "r²SCAN-D4": 0.21, "B2GP-PLYP-D3(BJ)": -0.22, "CCSD(T)": -0.34}, {"member": "e⁻ + OsF6 → OsF5 + F⁻", "ωB97M-V": -0.07, "PBE0-D3(BJ)": 0.17, "r²SCAN-D4": 0.67, "B2GP-PLYP-D3(BJ)": 0.07}], "agreement": {"margin": 0.05, "all methods": {"on_each_member's_sign": {"agree": 4, "disagree": 2}, "on_each_pair's_order": {"agree": 14, "disagree": 1}}, "PBE0-D3(BJ) against ωB97M-V": {"on_each_member's_sign": {"agree": 5, "disagree": 1}, "on_each_pair's_order": {"agree": 15, "disagree": 0}, "mean_difference": 0.167, "mean_absolute_difference_as_percent_of_the_mean_size": 22.3, "mean_absolute_difference_in_changes_between_members_as_percent_of_their_mean_size": 9.0}, "r²SCAN-D4 against ωB97M-V": {"on_each_member's_sign": {"agree": 4, "disagree": 2}, "on_each_pair's_order": {"agree": 15, "disagree": 0}, "mean_difference": 0.423, "mean_absolute_difference_as_percent_of_the_mean_size": 56.7, "mean_absolute_difference_in_changes_between_members_as_percent_of_their_mean_size": 25.4}, "B2GP-PLYP-D3(BJ) against ωB97M-V": {"on_each_member's_sign": {"agree": 5, "disagree": 1}, "on_each_pair's_order": {"agree": 15, "disagree": 0}, "mean_difference": 0.00333, "mean_absolute_difference_as_percent_of_the_mean_size": 7.6, "mean_absolute_difference_in_changes_between_members_as_percent_of_their_mean_size": 10.0}, "CCSD(T) against ωB97M-V": {"on_each_member's_sign": {"agree": 5, "disagree": 0}, "on_each_pair's_order": {"agree": 9, "disagree": 1}, "mean_difference": -0.048, "mean_absolute_difference_as_percent_of_the_mean_size": 10.4, "mean_absolute_difference_in_changes_between_members_as_percent_of_their_mean_size": 12.6}}}, {"quantity": "the threshold at 0 K of dissociative ionisation, in eV", "methods_and_checks": ["A threshold is the least energy that an electron has to bring for the parts at rest, with no barrier or resonance calculated, and a negative one means that the step gives out energy. Single points in PySCF, in a triple-zeta basis with diffuse functions (quadruple zeta for CCSD(T)), on ωB97X-D3(BJ) structures, with a shared spin–orbit shift and, unless the value is vertical, zero-point energy. A member may never have been made. Each ion has the lowest form that any start reached. Other isomers weren't searched for, and may lie lower. The check that follows covers only the members that are marked as within it. On 16 measured thresholds of dissociative ionisation (of halomethanes, three hydrides and three carbonyls), ωB97M-V is off by a mean of 0.25 eV (2.1%), which passes the limit of 3% that was set beforehand, as do its trends."], "members": [{"member": "e⁻ + OsF → Os⁺ + F + 2 e⁻", "note": "The spin–orbit shift, which is only rough for a transition metal's ions, is 0.37 eV for this value.", "ωB97M-V": 12.9, "PBE0-D3(BJ)": 12.62, "r²SCAN-D4": 13.04, "B2GP-PLYP-D3(BJ)": 12.72, "CCSD(T)": 12.58}, {"member": "e⁻ + OsF2 → OsF⁺ + F + 2 e⁻", "ωB97M-V": 14.08, "PBE0-D3(BJ)": 14.03, "r²SCAN-D4": 14.22, "B2GP-PLYP-D3(BJ)": 14.07, "CCSD(T)": 14.08}, {"member": "e⁻ + OsF3 → OsF2⁺ + F + 2 e⁻", "ωB97M-V": 13.82, "PBE0-D3(BJ)": 13.57, "r²SCAN-D4": 13.9, "B2GP-PLYP-D3(BJ)": 13.68, "CCSD(T)": 13.5}, {"member": "e⁻ + OsF4 → OsF3⁺ + F + 2 e⁻", "note": "The methods disagree on the spin of OsF4: the triplet is lower in r²SCAN-D4, by up to 0.07 eV. The relaxed OsF4 is taken as the quintet in every method.", "ωB97M-V": 13.94, "PBE0-D3(BJ)": 13.96, "r²SCAN-D4": 13.98, "B2GP-PLYP-D3(BJ)": 13.9, "CCSD(T)": 14.08}, {"member": "e⁻ + OsF5 → OsF4⁺ + F + 2 e⁻", "note": "The methods disagree on the spin of OsF4⁺: the doublet is lower in ωB97M-V, by up to 0.08 eV. The relaxed OsF4⁺ is taken as the quartet in every method.", "ωB97M-V": 14.44, "PBE0-D3(BJ)": 14.24, "r²SCAN-D4": 14.25, "B2GP-PLYP-D3(BJ)": 14.27, "CCSD(T)": 14.37}, {"member": "e⁻ + OsF6 → OsF5⁺ + F + 2 e⁻", "ωB97M-V": 14.56, "PBE0-D3(BJ)": 14.47, "r²SCAN-D4": 14.69, "B2GP-PLYP-D3(BJ)": 14.5}], "agreement": {"margin": 0.05, "all methods": {"on_each_member's_sign": {"agree": 6, "disagree": 0}, "on_each_pair's_order": {"agree": 13, "disagree": 0, "too_close_to_tell": 2}}, "PBE0-D3(BJ) against ωB97M-V": {"on_each_member's_sign": {"agree": 6, "disagree": 0}, "on_each_pair's_order": {"agree": 15, "disagree": 0}, "mean_difference": -0.142, "mean_absolute_difference_as_percent_of_the_mean_size": 1.1, "mean_absolute_difference_in_changes_between_members_as_percent_of_their_mean_size": 21.5}, "r²SCAN-D4 against ωB97M-V": {"on_each_member's_sign": {"agree": 6, "disagree": 0}, "on_each_pair's_order": {"agree": 14, "disagree": 0, "too_close_to_tell": 1}, "mean_difference": 0.0567, "mean_absolute_difference_as_percent_of_the_mean_size": 0.9, "mean_absolute_difference_in_changes_between_members_as_percent_of_their_mean_size": 19.4}, "B2GP-PLYP-D3(BJ) against ωB97M-V": {"on_each_member's_sign": {"agree": 6, "disagree": 0}, "on_each_pair's_order": {"agree": 15, "disagree": 0}, "mean_difference": -0.1, "mean_absolute_difference_as_percent_of_the_mean_size": 0.7, "mean_absolute_difference_in_changes_between_members_as_percent_of_their_mean_size": 12.8}, "CCSD(T) against ωB97M-V": {"on_each_member's_sign": {"agree": 5, "disagree": 0}, "on_each_pair's_order": {"agree": 9, "disagree": 0, "too_close_to_tell": 1}, "mean_difference": -0.114, "mean_absolute_difference_as_percent_of_the_mean_size": 1.2, "mean_absolute_difference_in_changes_between_members_as_percent_of_their_mean_size": 37.1}}}, {"quantity": "the threshold at 0 K of dissociative attachment, with the electron on what remains, in eV", "methods_and_checks": ["A threshold is the least energy that an electron has to bring for the parts at rest, with no barrier or resonance calculated, and a negative one means that the step gives out energy. Single points in PySCF, in a triple-zeta basis with diffuse functions (quadruple zeta for CCSD(T)), on ωB97X-D3(BJ) structures, with a shared spin–orbit shift and, unless the value is vertical, zero-point energy. A member may never have been made. Each ion has the lowest form that any start reached. Other isomers weren't searched for, and may lie lower. Thresholds of attachment aren't checked against measurements."], "members": [{"member": "e⁻ + OsF → Os⁻ + F", "note": "The spin–orbit shift, which is only rough for a transition metal's ions, is 0.30 eV for this value.", "ωB97M-V": 3.62, "PBE0-D3(BJ)": 3.41, "r²SCAN-D4": 3.65, "B2GP-PLYP-D3(BJ)": 3.43, "CCSD(T)": 3.33}, {"member": "e⁻ + OsF2 → OsF⁻ + F", "ωB97M-V": 3.56, "PBE0-D3(BJ)": 3.6, "r²SCAN-D4": 3.64, "B2GP-PLYP-D3(BJ)": 3.52, "CCSD(T)": 3.38}, {"member": "e⁻ + OsF3 → OsF2⁻ + F", "ωB97M-V": 1.39, "PBE0-D3(BJ)": 1.46, "r²SCAN-D4": 1.77, "B2GP-PLYP-D3(BJ)": 1.3, "CCSD(T)": 1.24}, {"member": "e⁻ + OsF4 → OsF3⁻ + F", "note": "The methods disagree on the spin of OsF4: the triplet is lower in r²SCAN-D4, by up to 0.07 eV. The relaxed OsF4 is taken as the quintet in every method.", "ωB97M-V": 1.57, "PBE0-D3(BJ)": 1.78, "r²SCAN-D4": 2.04, "B2GP-PLYP-D3(BJ)": 1.62, "CCSD(T)": 1.56}, {"member": "e⁻ + OsF5 → OsF4⁻ + F", "ωB97M-V": -0.98, "PBE0-D3(BJ)": -0.7, "r²SCAN-D4": -0.25, "B2GP-PLYP-D3(BJ)": -0.88, "CCSD(T)": -1.04}, {"member": "e⁻ + OsF6 → OsF5⁻ + F", "ωB97M-V": -0.89, "PBE0-D3(BJ)": -0.56, "r²SCAN-D4": 0.22, "B2GP-PLYP-D3(BJ)": -0.62}], "agreement": {"margin": 0.05, "all methods": {"on_each_member's_sign": {"agree": 5, "disagree": 1}, "on_each_pair's_order": {"agree": 14, "disagree": 1}}, "PBE0-D3(BJ) against ωB97M-V": {"on_each_member's_sign": {"agree": 6, "disagree": 0}, "on_each_pair's_order": {"agree": 14, "disagree": 1}, "mean_difference": 0.12, "mean_absolute_difference_as_percent_of_the_mean_size": 9.5, "mean_absolute_difference_in_changes_between_members_as_percent_of_their_mean_size": 9.7}, "r²SCAN-D4 against ωB97M-V": {"on_each_member's_sign": {"agree": 5, "disagree": 1}, "on_each_pair's_order": {"agree": 14, "disagree": 0, "too_close_to_tell": 1}, "mean_difference": 0.467, "mean_absolute_difference_as_percent_of_the_mean_size": 23.3, "mean_absolute_difference_in_changes_between_members_as_percent_of_their_mean_size": 20.4}, "B2GP-PLYP-D3(BJ) against ωB97M-V": {"on_each_member's_sign": {"agree": 6, "disagree": 0}, "on_each_pair's_order": {"agree": 14, "disagree": 1}, "mean_difference": 0.0167, "mean_absolute_difference_as_percent_of_the_mean_size": 6.2, "mean_absolute_difference_in_changes_between_members_as_percent_of_their_mean_size": 8.1}, "CCSD(T) against ωB97M-V": {"on_each_member's_sign": {"agree": 5, "disagree": 0}, "on_each_pair's_order": {"agree": 9, "disagree": 0, "too_close_to_tell": 1}, "mean_difference": -0.138, "mean_absolute_difference_as_percent_of_the_mean_size": 6.2, "mean_absolute_difference_in_changes_between_members_as_percent_of_their_mean_size": 6.0}}}]}